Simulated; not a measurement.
{"formula": "Ag14AuBi", "space_group": "Amm2", "property": "relaxed structure and formation energy", "method": {"name": "r²SCAN", "program": "dft", "known_error": "On alloys and other crystals with few anions or none in our tests, it missed measured formation enthalpies by 0.05 eV per atom and volumes by 1.5% on average. Its competing phases and elements may have used any of our builds. Put on one zero, their energies agreed within 0.13 meV per atom in nine of ten, but about one magnetic run in fifty ended in another state."}, "notes": ["A learned potential took the relaxation's first steps, and DFT finished it. No distortion of lower symmetry was looked for, except any that an order of spins or orbitals brings, so the crystal may be unstable against one.", "The values with spin–orbit coupling rest on a further run, with no atom moved. All the others leave it out.", "The hull is built from a list of measured and predicted phases of these elements, in the same method. Most of those were relaxed by a learned potential and then loosely by DFT, which in a few left the potential's cell as it was.", "In our tests the cohesive energies of 22 transition metals missed by 0.4 eV per atom on average, and a compound carries its elements' errors in proportion.", "Without spin–orbit coupling, which lowers free atoms of Tl, Pb, Bi and Po, the cohesive energy is too high.", "The states at the Fermi level are averaged over about 0.1 eV.", "A label such as Ag1 counts that element's sites, in the structure's order.", "The formation energy is relative to fcc Ag, fcc Au and rhombohedral Bi.", "Our list of phases has no other structure of this formula, so none was compared."], "structure": {"cell": {"a": 9.609, "b": 5.902, "c": 10.217}, "sites": [["Ag", "2a", 0, 0, 0], ["Ag", "2a", 0, 0, 0.5018], ["Ag", "4c", 0.24, 0, 0.164], ["Ag", "4c", 0.2502, 0, 0.6672], ["Ag", "4d", 0, 0.2477, 0.7497], ["Ag", "4e", 0.5, 0.2485, 0.08], ["Ag", "8f", 0.2407, 0.2459, 0.9188], ["Au", "2b", 0.5, 0, 0.8312], ["Bi", "2b", 0.5, 0, 0.3298]], "relaxed_in": "r²SCAN", "before_relaxation": {"source": "a calculated one from the Alexandria database", "space_group": "Amm2", "cell": {"a": 9.679, "b": 6.104, "c": 10.166}, "sites": [["Ag", "2a", 0, 0, 0], ["Ag", "2a", 0, 0, 0.499], ["Ag", "4c", 0.2406, 0, 0.1698], ["Ag", "4c", 0.2503, 0, 0.671], ["Ag", "4d", 0, 0.2465, 0.7487], ["Ag", "4e", 0.5, 0.2471, 0.0902], ["Ag", "8f", 0.2419, 0.244, 0.9226], ["Au", "2b", 0.5, 0, 0.8402], ["Bi", "2b", 0.5, 0, 0.3412]]}}, "values": {"formation_energy_eV_per_atom": 0.028, "energy_above_hull_meV_per_atom": 45, "cohesive_energy_eV_per_atom": 2.84, "band_gap_eV": 0.0, "states_at_fermi_level_per_eV_per_atom": 0.28, "unenhanced_sommerfeld_coefficient_mJ_per_K2_per_mol_of_atoms": 0.67, "density_g_per_cm3": 10.98, "volume_Å3_per_atom": 18.11, "magnetic_order": "none", "formation_energy_with_spin_orbit_eV_per_atom": 0.036, "band_gap_with_spin_orbit_eV": 0.0, "states_at_fermi_level_with_spin_orbit_per_eV_per_atom": 0.27, "dimensions_of_bonding": 3, "is_polar": true, "nearest_neighbours_Å": {"Ag–Ag": 2.85, "Ag–Au": 2.93, "Ag–Bi": 2.94}, "neighbours": {"Ag1, Ag2 and Ag5": "12 Ag at 2.85 to 2.98 Å [anticuboctahedron]", "Ag3": "11 Ag at 2.85 to 3.02 Å and 1 Bi at 3.02 Å [cuboctahedron]", "Ag4": "1 Au at 2.93 Å and 11 Ag (3 at 2.94, 6 at 2.95 and 2 at 2.96 Å) [cuboctahedron]", "Ag6": "8 Ag at 2.93 to 3.02 Å, 2 Au at 2.93 and 2.96 Å and 2 Bi at 2.94 and 2.96 Å [anticuboctahedron]", "Ag7": "10 Ag at 2.85 to 3.00 Å, 1 Au at 3.02 Å and 1 Bi at 3.05 Å [cuboctahedron]", "Au": "10 Ag (4 at 2.93, 2 at 2.96 and 4 at 3.02 Å) and 2 Bi at 2.95 Å [anticuboctahedron]", "Bi": "10 Ag at 2.94 to 3.05 Å and 2 Au at 2.95 Å [anticuboctahedron]"}, "lowest_mixture_of_other_formulas": [{"formula": "Ag8Au", "space_group": "I4/mmm", "share_of_atoms": 0.562, "formation_energy_eV_per_atom": -0.03, "structure_is_from": "Alexandria"}, {"formula": "Ag", "share_of_atoms": 0.375}, {"formula": "Bi", "share_of_atoms": 0.062}], "energy_above_that_mixture_meV_per_atom": 45}, "notes_on_the_results": {"notes": ["No lower state came from starting with parallel spins."]}, "run_times": {"relaxation_and_ground_state": ["The learned potential PET-MAD, first guess at the structure, which DFT may not use (16 atoms): 11 s on 4 vCPUs (AMD EPYC).", "r²SCAN single point, 2 runs (16 atoms): 45 s (108 k-points, light settings) and 63 s (32 k-points, spin-polarised) on 4 vCPUs (Intel Xeon).", "r²SCAN single point, 3 runs (16 atoms): from 16 s (108 k-points, spin-polarised, light settings) to 89 s (864 k-points) on 16 vCPUs, summing to 2.2 min.", "r²SCAN relaxation, 2 runs (16 atoms): 33 s (144 k-points, 5 steps) and 86 s (864 k-points, 4 steps) on 16 vCPUs (Intel Xeon).", "r²SCAN single point with band energies (16 atoms, 180 k-points, bands at 178 k-points): 82 s on 16 vCPUs (Intel Xeon).", "r²SCAN single point with density of states (16 atoms, 75 k-points, 600-point k-mesh for the density of states): 40 s on 16 vCPUs (Intel Xeon).", "r²SCAN+SOC single point with density of states (16 atoms, 75 k-points, 600-point k-mesh for the density of states): 1.9 min on 16 vCPUs (Intel Xeon).", "Together these used 2.3 vCPU-hours."]}}